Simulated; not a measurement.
{"fragment": "CH3CNCH3", "formula": "C3H6N", "face": "ScSi(010)", "about": "Part of a network of reactions for the thermal atomic layer deposition of ScSi on itself. The slab was cut from the crystal at rev-vdW-DF2's lattice (a = 3.975, b = 9.870, c = 3.658 Å), and is 7.6 Å thick, with its lowest 50% of atoms held and Sc and Si outermost. In rev-vdW-DF2 it had the lowest surface energy of 26 endings of 9 low-index faces that aren't polar, each in its smallest cell, at chemical potentials midway between those of the film's equilibria with its two neighbouring solids. In rev-vdW-DF2's tests of this slab with Cl, CO and an adatom, a finer k-mesh than the energies' moved an energy of adsorption by up to 0.01 eV (0.6%), a wider cell (where the site was the same) by 0.007 eV (0.3%), and more held layers by 0.02 eV (1.1%), where the percentages are of those energies' mean size. Its low work function can bring the program's warning of density in the vacuum, but 7.5 Å more vacuum moved the energies of HN(CH₃)₂, CH₃ and Br by at most 0.001 eV (0.1% of their binding).", "method": "Plane-wave PAW DFT. rev-vdW-DF2 made the structures and vibrations, from starts that learned potentials proposed, and r²SCAN+rVV10, optB88-vdW and RPBE are single points on those structures. optB88-vdW is close kin to rev-vdW-DF2, so their agreement shows little, and RPBE has no dispersion, so it binds large fragments too weakly. A star marks what is adsorbed. Each fragment is alone in its cell on a clean face, where a film that grows is crowded and rough. Energies are electronic, with no zero-point energy unless they say so. The slab is Sc32Si32, with its lowest 32 atoms held, in a cell of 1.16 nm² by 25 Å, with a dipole correction. Its k-mesh is 2×2 shifted for structures and 3×3 for energies, which are extrapolated from a Gaussian smearing of 0.2 eV. Each energy had a search for lower electronic states. rev-vdW-DF2's also tested for a magnet, and the other methods have spin only where it found one. Free molecules and solids were relaxed in rev-vdW-DF2 too, in cells and meshes of their own, and each method has one cutoff for them and the slab. Atoms count as bonded within 1.22 times the sum of their covalent radii plus 0.1 Å, and hollows of different stacking aren't told apart. Wavenumbers are with the slab held still, so by the reduced mass the stretch of a bond to one of its atoms is too low, by up to about half where that atom is much the lighter.", "search": "The learned potential PET-MAD relaxed 112 starts, which were made by docking it at random sites. It then tried 64 changes to the lowest. Another learned potential relaxed 144 more starts. DFT relaxed 5 of the proposed structures.", "known_errors": ["Against 9 binding energies of H, O and small molecules on Ru, Rh and Ir, derived from measurements, the mean absolute error was 0.33 eV (29% of the mean size) in rev-vdW-DF2, 0.49 (43%) in r²SCAN+rVV10, 0.33 (29%) in optB88-vdW and 0.29 (25%) in RPBE. In rev-vdW-DF2, all of them were too strong. RPBE's error is mostly that of NH₃ and two alkanes, which it binds too weakly or not at all. In rev-vdW-DF2, 7 differences between them of over 0.2 eV (0.61 on average) were 25% off, and 100% had the right sign. So rev-vdW-DF2 missed our pass mark (0.2 eV and 25%, with differences under 50% off and 85% right in sign). Trends between faces are barely tested. No measured case had a halogen, a precursor or a large ligand, or was on Mo or a compound.", "A random 75 early fragments were searched again, about three times as hard and from another seed. In rev-vdW-DF2 that found a state over 0.1 eV lower (3% of a mean formation energy) in 6 of them, by at most 0.8 eV. The larger ones among them had had about 50 to 65 starts on PET-MAD, where later ones have 112."], "formation_energy_eV": {"reaction": "3 CH4(g) + NH3(g) → CH3CNCH3* + 4.5 H2(g)", "rev-vdW-DF2": 2.27, "r²SCAN+rVV10": 2.67, "optB88-vdW": 2.13, "RPBE": 3.42, "range": "1.29 eV, 49% of their mean size (0.54 eV without RPBE)", "signs": "agree"}, "in_rev-vdW-DF2": {"bonded": "C to 1 Sc; C to 2 Sc; N to 1 Sc", "bonds_to_the_slab_Å": {"C1–Sc(s)": [2.78], "C5–Sc(s)": [2.35, 2.38], "N6–Sc(s)": [2.14]}, "own_bonds_Å": {"C1–C5": 1.51, "C5–N6": 1.3, "N6–C7": 1.45}, "bader_charge_e": -0.71, "bader_charges_e": {"C1": -0.04, "C5": 0.2, "N6": -1.24, "C7": 0.34}, "work_function_eV": {"clean": 2.93, "with_it": 2.55}, "d_band_centre_of_the_bonded_atoms_when_clean_eV": 1.38, "largest_move_of_a_slab_atom_Å": 0.3, "wavenumbers_cm-1": "36 76 94 105 169 196 207 221 308 456 625 886 889 1022 1043 1059 1135 1326 1365 1378 1426 1442 1458 1502 2801 2900 2929 2950 2971 3020", "poses_and_their_eV_above_it_on_the_structures_mesh": [["C to 1 Sc; C to 2 Sc; N to 1 Sc", 0.0], ["C to 2 Sc and 1 Si; N to 2 Sc", 0.14], ["C to 2 Sc and 1 Si; N to 2 Sc; C to 1 Sc", 0.14]], "structure_Å": "C1 0.00 0.00 2.84; H2 -0.67 0.59 3.48; H3 0.69 0.73 2.36; H4 0.63 -0.63 3.49; C5 -0.79 -0.85 1.87; N6 -1.63 -1.75 2.30; C7 -1.89 -2.03 3.70; H8 -2.64 -2.83 3.78; H9 -2.27 -1.13 4.23; H10 -0.97 -2.35 4.22; Sc(s) 0.28 0.32 0.09; Sc(s) -1.92 -2.06 0.21"}, "run_times": ["a search for a fragment's poses with the learned potential PET-MAD (74 atoms): 506 s on 16 vCPUs (AMD EPYC).", "relaxations with a learned potential, and not DFT (74 atoms): 22 s on one shared H100.", "rev-vdW-DF2 relaxation of a slab, 6 runs (64 to 74 atoms): 66 to 477 s each on 16 vCPUs (AMD EPYC, Intel Xeon).", "rev-vdW-DF2 single point on a slab, with a search for lower electronic states, 3 runs (64 to 74 atoms): 26 to 242 s each on 16 vCPUs (AMD EPYC, Intel Xeon).", "r²SCAN+rVV10 single point on a slab, with a search for lower electronic states, 2 runs (64 to 74 atoms): 99 to 149 s each on 16 vCPUs (AMD EPYC).", "optB88-vdW single point on a slab, with a search for lower electronic states, 2 runs (64 to 74 atoms): 34 to 131 s each on 16 vCPUs (AMD EPYC, Intel Xeon).", "RPBE single point on a slab, with a search for lower electronic states, 2 runs (64 to 74 atoms): 48 to 54 s each on 16 vCPUs (AMD EPYC, Intel Xeon).", "rev-vdW-DF2 force constants of an adsorbate by finite differences in the DFT code, 2 runs (74 atoms): 389 to 695 s each on 16 vCPUs (AMD EPYC, Intel Xeon)."]}